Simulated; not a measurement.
{"formula": "Y2Mo3O12", "space_group": "P-42_1m", "property": "point defect", "of": {"defect": "Eu on Y's site"}, "method": {"name": "r²SCAN supercell at one k-point, searched from several starting structures in PBEsol, corrected for its size, and set against HSE06's band edges", "program": "VASP 6.6.1, with our DFT code for the band edges and the permittivity, and pydefect 0.10.1 for the correction", "known_error": "Levels of a 4f shell weren't checked against measurement, but in r²SCAN Eu's lay 1.1 and 2.9 eV nearer the valence band, in two crystals, than an empirical model of spectra puts them; formation energies were 0.5 eV off for Schottky and Frenkel pairs, nearly all in halides, and a like calculation of neutral oxygen vacancies was 0.8 eV off."}, "notes": ["Charges from +2 to −2 were calculated, in a supercell of 68 atoms whose images lie 10.4 Å apart. There, at one mean-value k-point, away from Γ, VASP relaxed 17 defect structures with PBEsol, and then, with r²SCAN, the best at each charge that the defect held. A relaxation stops, often at its first step in the second functional, once it is predicted to gain under 4 meV more in the first or 8 meV in the second, and that gain is counted. One that runs out of steps may have up to 50 meV left. The size correction (after Kumagai and Oba) uses a static permittivity of 8.0 to 8.3 by axis.", "Where Eu has a partly filled d or f shell, its levels are less sure, since r²SCAN misplaces such a shell. Spin–orbit coupling is left out, though it is strong in the f shell of Eu.", "The remaining notes are on the crystal's structure and ground state.", "A real form can lie above another if it is made at high pressure or temperature. DFT can also misrank two forms, as r²SCAN puts rutile above anatase, and hcp Co above bcc.", "In a wide-gap oxide of Ti, V, Nb, Ta, Mo or W, the gap in r²SCAN is typically 0 to 15% below the measured edge of absorption, by our tests."], "caution": "Some of these results are doubtful; see the notes after them.", "structure": {"cell": {"a": 7.366, "c": 10.569}, "sites": [["Y", "4e", 0.1865, 0.6865, 0.2615], ["Mo", "2a", 0, 0, 0], ["Mo", "4e", 0.2069, 0.7069, 0.6444], ["O", "4e", 0.1946, 0.6946, 0.4789], ["O", "4e", 0.3734, 0.8734, 0.6904], ["O", "8f", 0.0045, 0.225, 0.704], ["O", "8f", 0.0407, 0.8095, 0.0967]], "relaxed_in": "r²SCAN", "starting_structure": "a calculated one from the Materials Project"}, "values": {"host_band_gap_eV": 5.02, "stable_charges": [0, -1], "transition_levels": [{"charges": "0/-1", "above_valence_band_eV": 3.63, "below_conduction_band_eV": 1.39}], "formation_energy_with_fermi_level_at_valence_band_top_eV": {"+2": 0.54, "+1": 0.23, "0": 0.06, "-1": 3.69}, "formation_energy_with_fermi_level_in_mid_gap_eV": 0.06, "growth_for_these_energies": {"favours_the_defect": "most", "chemical_potentials_from_elements_at_0_K_eV": {"Eu": -7.04, "Y": -8.77}, "in_equilibrium_with": ["O₂ gas at 1000 K and 1 bar", "solid Y₂Mo₄O₁₅ from the Materials Project", "solid EuMoO₄ from the Materials Project"]}, "unpaired_electrons": {"0": 6, "-1": 7}, "capture_of_a_carrier": {"charge_before": -1, "captures": "hole", "zero_phonon_line_eV": 3.63, "relaxation_energy_eV": 0.54, "mean_phonon_energy_meV": 75, "huang_rhys_factor": 7.1, "classical_barrier_to_nonradiative_capture_eV": 4.46, "emission_peak_if_radiative_eV": 3.09, "emission_width_at_300_K_eV": 0.5}}, "ground_state": {"method": "r²SCAN", "program": "our DFT code", "energy_above_hull_meV_per_atom": 8, "magnetic_order": "none"}, "notes_on_the_results": {"notes": ["Aligned by the mean electrostatic potential, HSE06's valence-band top lies 0.70 eV below r²SCAN's, and its conduction-band bottom 0.36 eV above r²SCAN's, whose gap is 3.96 eV with the supercell's settings. Unless it is said below, a deep level stays put while those edges move, so its depth changes by that edge's shift.", "No positive state was found to be stable in the gap (though the crossing (+1/0) lies only 0.17 eV inside the valence band).", "At a charge of 0, with six unpaired electrons and 98% of the atoms' spin on one Eu, it has 7 O at 2.29 to 2.44 Å, where Y had 7 O at 2.24 to 2.40 Å. At a charge of −1, with seven unpaired electrons and 94% of the atoms' spin on one Eu, it has 7 O at 2.36 to 2.50 Å, where Y had 7 O at 2.24 to 2.40 Å.", "At a charge of −1 the defect can capture a hole from the valence-band top, which frees 3.63 eV. The atoms then move, by 1.5 amu^½ Å in mass-weighted distance, and give 0.54 eV to phonons, so the emission peaks at 3.09 eV. Of that relaxation, 0.31 eV is the correction for the cell's size, mostly for the ions' polarisation beyond it. The motion and its forces are only those within the cell. By the forces that set off that motion, the phonons' mean energy is 75 meV, and so the Huang–Rhys factor is 7.1. That makes the band 0.47 eV wide at half its height in the cold, and 0.50 eV at 300 K. The two states' parabolas cross 4.5 eV up, which is the classical barrier to capture without light. Any error in HSE06's gap passes into these energies. Stiff modes rule the phonons' mean energy, so the Huang–Rhys factor is a lower bound. This isn't the light of a transition within Eu's own d or f shells, which wasn't calculated. The hole is taken from its band's edge, though by this method it first traps itself in this crystal, by 0.69 eV, which would lower the zero-phonon line by as much. In our tests in GaN, this method's emission peaks were 0.15 to 0.9 eV too low.", "O₂ is taken as no richer than at 1000 K and 1 bar, and all else is at 0 K. With the Fermi level less than 1.34 eV below the conduction-band bottom its energy is below zero, so it would form until it had pushed the Fermi level back.", "At a charge of +2 and +1, where it isn't stable, the last carriers may be the band's own, which only so small a cell holds near the defect. Each charge's spin was set by Hund's rule. An electron that might trap itself beside it wasn't sought. Only the nearest neighbours are listed, so longer bonds may be left out. In such a compound of Mo, HSE06's gap may be too wide as well as too narrow, and the levels' depths err with it. The edges' error also passes into the formation energies of charged states, and of those with a shallow or localised carrier.", "The remaining notes are on the crystal's structure and ground state.", "The crystal lies 8 meV per atom above another structure of this formula, one built by analogy with a form of Sm₂Mo₃O₁₂, in space group C2/c."]}, "run_times": {"this_property": ["Our DFT code, r²SCAN single point (34 atoms, 3×3×3 k-mesh): 24 s on 4 vCPUs (Intel Xeon).", "Our DFT code, HSE06 single point with band energies (34 atoms, 8 k-points, bands at 1 k-point): 2.3 min on 16 vCPUs (Intel Xeon).", "Our DFT code, r²SCAN single point with band energies (34 atoms, 32 k-points, bands at 4 k-points): 42 s on 4 vCPUs (Intel Xeon).", "Our DFT code, r²SCAN DFPT Γ-point phonons, permittivity and Born charges with their ground state (34 atoms, 3×3×3 k-mesh, further k-points of its own for the field's response): 1.7 min on 16 vCPUs (AMD EPYC).", "pydefect, finite-size charge corrections, 18 runs: 2 to 4 s each on 4 vCPUs, summing to 42 s.", "Its runs, timed or not, include those on the perfect crystal, and any on an element, but not those behind its hull of competing phases."]}}